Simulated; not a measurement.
{"formula": "Ti4In5Al2", "space_group": "P2/m", "property": "magnetic ground state among collinear orders", "method": {"name": "r²SCAN", "program": "dft", "known_error": "On metals with no moment on V to Ni or in an f shell in our tests, it told rightly whether a magnet has a net moment or is an antiferromagnet in 4 of 7, gave moments to 7 of 18 that have no magnetic order, and made weak magnets' moments several times too large. Its competing phases and elements may have used any of our builds. Put on one zero, their energies agreed within 0.13 meV per atom in nine of ten, but about one magnetic run in fifty ended in another state."}, "notes": ["The moments are spins alone, and a site's is that within a sphere whose radius is about 0.4 of its atom's shortest bond.", "A label such as Ti1 counts that element's sites, in the structure's order."], "caution": "Some of these results are doubtful; see the notes after them.", "values": {"magnetic_order": "antiferromagnetic", "kind_of_order_is_decided_in_this_method": true, "net_moment_μB_per_formula_unit": 0.0, "site_moments_μB": {"Ti1": [0.75, -0.75], "Ti2": [0.36, -0.36]}, "list_of_orders": [{"order": "the ground state's order (spins opposed in all of the Ti1–Ti1 pairs at 3.04 Å, all of the Ti2–Ti2 pairs at 3.04 Å and none at 3.87 Å)", "energy_meV_per_magnetic_atom": -21}, {"order": "spins opposed in all of the Ti1–Ti1 pairs at 3.04 Å, all of the Ti2–Ti2 pairs at 3.04 Å, all at 3.87 Å and all of the Ti1–Ti1 pairs at 3.90 Å (0.2 to 0.7 μB on Ti)", "energy_meV_per_magnetic_atom": -16.9}, {"order": "spins opposed in all of the Ti1–Ti1 pairs at 3.04 Å, all of the Ti2–Ti2 pairs at 3.04 Å, all at 3.87 Å and none of the Ti1–Ti1 pairs at 3.90 Å", "energy_meV_per_magnetic_atom": -11.5}, {"order": "no moments", "energy_meV_per_magnetic_atom": 0}]}, "structure": {"cell": {"a": 7.467, "b": 3.056, "c": 9.252, "beta": 94.93}, "sites": [["Ti", "2m", 0.2618, 0, 0.5672], ["Ti", "2m", 0.3101, 0, 0.1334], ["In", "1b", 0, 0.5, 0], ["In", "2n", 0.0483, 0.5, 0.3267], ["In", "2n", 0.343, 0.5, 0.8558], ["Al", "2n", 0.427, 0.5, 0.3682]], "relaxed_in": "r²SCAN", "starting_structure": "a calculated one from the Alexandria database"}, "ground_state": {"method": "r²SCAN", "program": "dft", "energy_above_hull_meV_per_atom": 56}, "notes_on_the_results": {"notes": ["By their coarse meshes of k-points, the list's energies can be several meV off.", "Spins are opposed in all of the Ti1–Ti1 pairs at 3.06 Å and in all at 3.87 Å. Only some starts reach its moments, and DFT often gives such a metal moments that the real one lacks, so this one's may not be real.", "This is the lowest state found from 34 collinear starts. The list's distances and energies, per magnetic atom, are from rougher runs with fewer k-points, on the structure relaxed from parallel spins. With the two compared states relaxed and with the full k-points, this state lies 24 meV per magnetic atom below the state without moments. The list leaves out further states, from −6.2 up. The atoms that count as magnetic here are half of the Ti."]}}